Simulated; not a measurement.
{"formula": "MnCr(PO4)2", "space_group": "P2_1/m", "property": "dielectric response", "method": {"name": "r²SCAN+U (U = 1.7 eV on Mn and 1 eV on Cr) finite displacements for the vibrations and the Born charges, by forces and Berry phases, and HSE06 perturbation theory for the electronic permittivity, at 0 K, in its magnetic order", "program": "dft", "known_error": "In our tests of this method on magnetic insulators in which HSE06 gave a value, most of them with a U, the electronic permittivity was typically 5% from the measured one (12 crystals, whose mean errors reached 10%), and the static one typically 7% (15, many measured at room temperature, whose mean errors reached 21%)."}, "notes": ["Perturbation theory here doesn't take r²SCAN with spin, so the electronic permittivity is HSE06's, on the same structure.", "The indices and the reflectance, at normal incidence, hold well below the gap and above the vibrations, and the polarisability is by Clausius and Mossotti's relation. A single permittivity is a mean over directions, and the single index and the reflectance follow from the mean electronic permittivity. The principal indices are listed lowest first, and the birefringence is their spread.", "Tensors have x along a and y in the plane of a and b, and a Born tensor is that of the atom at its site's listed position, with a row for each direction of the field. An element's sites are numbered in the structure's order.", "The listed frequencies are harmonic, at Γ and transverse, with each degenerate set given once. Stability away from Γ wasn't calculated.", "The remaining notes are on the crystal's structure and ground state.", "In our tests on oxides, the gap in r²SCAN with a U missed measured ones by 0.5 eV on average, and was about as often too wide as too narrow.", "r²SCAN+U can choose the wrong magnetic order, or give one to a crystal that really has none."], "caution": "Some of these results are doubtful; see the notes after them.", "values": {"static_permittivity": 7.86, "electronic_permittivity": 3.53, "ionic_permittivity": 4.33, "refractive_index": 1.88, "principal_refractive_indices": [1.813, 1.86, 1.96], "birefringence": 0.147, "reflectance_below_the_gap": 0.093, "electronic_polarisability_Å3_per_formula_unit": 14.4, "static_permittivity_tensor": [[7.08, 0, 0.2], [0, 9.13, 0], [0.2, 0, 7.37]], "electronic_permittivity_tensor": [[3.41, 0, 0.23], [0, 3.46, 0], [0.23, 0, 3.72]], "born_charges_e": [{"site": "Mn", "mean": 3.56, "tensor": [[3.32, 0, 0.21], [0, 3.72, 0], [0.59, 0, 3.64]]}, {"site": "Cr", "mean": 3.46, "tensor": [[3.3, 0, 0.12], [0, 3.57, 0], [-0.33, 0, 3.5]]}, {"site": "P1", "mean": 4.0, "tensor": [[3.85, 0, -0.58], [0, 3.96, 0], [0.95, 0, 4.19]]}, {"site": "P2", "mean": 4.03, "tensor": [[3.59, 0, 0.94], [0, 3.44, 0], [-0.47, 0, 5.07]]}, {"site": "O1", "mean": -1.76, "tensor": [[-2.49, 0, 0.66], [0, -0.98, 0], [1.14, 0, -1.81]]}, {"site": "O2", "mean": -1.71, "tensor": [[-2.5, 0, -0.69], [0, -0.99, 0], [-1.31, 0, -1.65]]}, {"site": "O3", "mean": -1.9, "tensor": [[-1.27, 0, 0.33], [0, -1.06, 0], [0.08, 0, -3.37]]}, {"site": "O4", "mean": -2.03, "tensor": [[-1.2, 0, -0.75], [0, -1.0, 0], [-0.28, 0, -3.89]]}, {"site": "O5", "mean": -1.86, "tensor": [[-1.66, 0.11, 0.45], [0.01, -2.58, 0.7], [0.23, 0.35, -1.35]]}, {"site": "O6", "mean": -1.96, "tensor": [[-1.64, -0.15, -0.57], [-0.35, -2.74, 0.44], [-0.41, 0.34, -1.49]]}], "infrared_active_frequencies_cm-1": [147, 188, 200, 208, 236, 249, 254, 284, 297, 315, 329, 342, 355, 402, 411, 423, 426, 502, 514, 535, 541, 574, 601, 652, 683, 888, 935, 953, 959, 1010, 1090, 1123, 1211], "permittivity_that_each_adds": [0.0, 0.07, 0.21, 0.16, 0.13, 0.16, 0.56, 0.04, 0.2, 0.01, 0.19, 0.06, 0.01, 0.53, 0.09, 0.23, 0.07, 0.06, 0.19, 0.08, 0.1, 0.03, 0.05, 0.11, 0.07, 0.26, 0.06, 0.04, 0.01, 0.22, 0.24, 0.08, 0.0], "other_optical_frequencies_cm-1": [85, 107, 159, 160, 180, 183, 210, 217, 249, 254, 268, 282, 313, 323, 325, 353, 386, 391, 401, 417, 518, 531, 549, 559, 582, 604, 661, 694, 897, 945, 957, 972, 1010, 1063, 1090, 1140], "highest_polar_longitudinal_frequency_cm-1": 1239}, "structure": {"cell": {"a": 4.744, "b": 5.758, "c": 9.669, "beta": 91.8}, "sites": [["Mn", "2e", 0.0762, 0.25, 0.224], ["Cr", "2e", 0.4425, 0.25, 0.7262], ["P", "2e", 0.619, 0.25, 0.4101], ["P", "2e", 0.8914, 0.25, 0.9094], ["O", "2e", 0.2029, 0.25, 0.8854], ["O", "2e", 0.2977, 0.25, 0.3839], ["O", "2e", 0.6751, 0.25, 0.5648], ["O", "2e", 0.8378, 0.25, 0.0638], ["O", "4f", 0.2406, 0.5397, 0.6626], ["O", "4f", 0.2703, 0.5454, 0.1651]], "relaxed_in": "r²SCAN+U (U = 1.7 eV on Mn and 1 eV on Cr)", "starting_structure": "a calculated one from the Materials Project"}, "ground_state": {"method": "r²SCAN+U", "program": "dft", "energy_above_hull_meV_per_atom": 26, "magnetic_order": "antiferromagnetic"}, "notes_on_the_results": {"notes": ["Of the 4.33 that the ions add to the mean permittivity, 0.56 comes from the vibration at 254 cm⁻¹ (kinetic energy 62% O, 24% Mn and 11% Cr) and 0.53 from that at 402 cm⁻¹ (49% Cr and 42% O). The lowest vibration that adds 0.1 or more is at 200 cm⁻¹ (45% O, 35% Mn and 20% Cr), and adds 0.21. The polar vibrations' mean frequency, weighted by what each adds and taken over inverse squares, is 342 cm⁻¹. That leaves out those under 200 cm⁻¹, which together add only 0.07.", "The lowest optical vibration's kinetic energy is 46% O, 20% P, 18% Cr and 16% Mn, and the highest one's 60% O and 40% P.", "Where the gap without exact exchange is narrow or closed, as it is here, HSE06's electronic permittivity can be far off.", "The structure's symmetry forbids piezoelectricity.", "For comparison, the crystal was relaxed again and calculated wholly in PBEsol, with a U of 2.8 eV on Cr and 3.9 eV on Mn. Its volume there is 0.5% larger. Its gap on the k-mesh is then 1.09 eV. That gives a mean electronic permittivity of 4.43 and a static one of 8.86, with the lowest vibration at 82 cm⁻¹. That relaxation, and any run in PBEsol with phonons or Berry phases, count in this record's times, but not in its values."]}, "run_times": {"this_property": ["r²SCAN+U finite-difference Γ-point phonons with their ground state (24 atoms, 80 k-points, spin-polarised): 25 min on 16 vCPUs (AMD EPYC).", "r²SCAN+U single point with Berry-phase polarisation, 45 runs (24 atoms, 224 k-points, spin-polarised): 22 s to 2.5 min each on 16 vCPUs, summing to 53 min.", "HSE06 single point (24 atoms, 36 k-points, spin-polarised): 7.0 min on 16 vCPUs (Intel Xeon).", "HSE06 DFPT permittivity and Born charges with their ground state (24 atoms, 36 k-points, further k-points of its own for the field's response, spin-polarised): 13 min on 32 vCPUs (Intel Xeon).", "PBEsol+U single point, 4 runs (24 atoms, spin-polarised): from 20 s (24 k-points, light settings) to 36 s (36 k-points) on 4 vCPUs (Intel Xeon), summing to 1.9 min.", "PBEsol+U single point (24 atoms, 144 k-points, spin-polarised): 26 s on 16 vCPUs (Intel Xeon).", "PBEsol+U search for the lowest filling of the orbitals, 2 runs (24 atoms, 12 k-points, spin-polarised, light settings): 24 to 45 s each on 4 vCPUs (Intel Xeon).", "PBEsol+U relaxation (24 atoms, 36 k-points, spin-polarised, 6 steps): 35 s on 16 vCPUs (Intel Xeon).", "PBEsol+U single point with band energies, 2 runs (24 atoms, 144 k-points, spin-polarised): 45 s (bands at 10 k-points) and 50 s (bands at 93 k-points) on 16 vCPUs (Intel Xeon).", "PBEsol+U DFPT Γ-point phonons, permittivity and Born charges with their ground state (24 atoms, 80 k-points, further k-points of its own for the field's response, spin-polarised): 10 min on 16 vCPUs (Intel Xeon).", "Together these used 33 vCPU-hours."]}}